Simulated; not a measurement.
{"material": "amorphous SiO₂/largely crystalline HfO₂ with an oxide layer of 75% Al and 25% Zr", "family": "dipole layers between amorphous silica and largely crystalline hafnia", "design": {"dopant": "Al", "codopant": "Zr", "share": 25}, "added_cations_1e14_per_cm2": {"Al": 5.44, "Zr": 1.81}, "method": "Learned potentials made this structure. NEP89 quenched the two films, and PET-MAD relaxed them, and then, with every mass set to 25 u, melted the middle of the stack at 5000 K, held it at 3200 K for 4.5 ps, cooled it to 1400 K in 9 ps and then to 100 K, and relaxed it. r²SCAN at 500 eV (PAW, Γ point, dipole correction) then relaxed it for up to 12 steps, towards 0.12 eV/Å. Atoms tagged 0 stayed where the potentials put them, and those tagged 2 moved as one body. The undoped stacks' and crystalline oxides' values were calculated beforehand in the DFT code, with the same PAW files. A threshold shift is the vacuum step of a blank, which is the same stack with a layer of HfO₂, less this stack's.", "check_against_measurements": "This method missed its check: for six elements, differences between mean shifts were 0.32 V off, where 0.25 was allowed and predicting no change gives 0.44. That supports a large change's direction, and not its size. The other quantities are unchecked. Measured with Al alone, in other stacks: +40 mV for each 10¹⁴/cm² (Suarez-Segovia et al., IEEE Electron Device Letters), and +0.12 V for 0.56 nm of its oxide (Zheng et al., IEEE Transactions on Electron Devices, 2022). No measured shift was compared for Zr.", "limits": "There is no silicon channel, gate metal or fixed charge, and the layer was put at the interface by hand. The potentials have no explicit long-range electrostatics. PET-MAD's energies favour large dipoles more than r²SCAN's do, so it probably exaggerates differences between layers. The slab's free faces can set its gap. The melt's height is fixed by an assumed volume for each oxide, which the added thickness mostly repeats.", "note": "This is one small glass. Its step scatters from glass to glass by 0.6 to 1.2 V, depending on the layer, so only the mean of many is a prediction. A state's shares are as the DFT code divides it among the atoms, and another division would give other shares.", "zero_of_the_shifts": "The blank only adds HfO₂ to HfO₂, which should shift nothing, yet its vacuum step lies 0.26 ± 0.05 V from that of the stack with no layer, for an unknown cause. So the zero of these shifts is unsure by about that much, and those from the blank were mostly more negative than the measured ones.", "threshold_shift_of_all_cells_V": {"mean": 0.137, "standard_error": 0.077, "cells": 126, "mean_from_the_stack_with_no_layer": 0.397}, "r2SCAN": {"vacuum_step_hafnia_less_silica_eV": -1.879, "slab_gap_eV": 4.505, "highest_filled_state_shares": {"O": 0.96, "Si": 0.0, "Hf": 0.04, "Al": 0.0, "Zr": 0.0}, "lowest_empty_state_shares": {"O": 0.38, "Si": 0.0, "Hf": 0.56, "Al": 0.0, "Zr": 0.06}, "threshold_shift_V": -0.017, "largest_force_left_eV_per_angstrom": 0.113, "dopants": {"Al": {"effective_coordination_number": 4.13, "oxygen_bond_angstrom": 1.789, "share_of_its_oxygens_on_Si": 0.53, "share_of_its_oxygens_on_Hf": 0.53}, "Zr": {"effective_coordination_number": 6.25, "oxygen_bond_angstrom": 2.142, "share_of_its_oxygens_on_Si": 0.29, "share_of_its_oxygens_on_Hf": 0.71}}, "Si_O_Si_bridges": 41, "oxygens_on_one_Si": 14, "O_O_bonds": 0}, "structure_from_the_learned_potentials": {"cell_angstrom": [10.5, 10.5, 29.0], "elements": "O O O O Si Si O Si Si Si Si O O Si O O O O Si O O O Si O O O Si Si O Si Si Si Si O O O O Si O O O Si O Si O O O O Si O O O O O O Si Si O Si O O O O O Si O O O O Si O O Hf O O O O O O O O O O O O O O Hf O Hf O Hf O O Hf O O O O O Hf Hf O Hf O O O O O Hf O Hf Hf Hf O Hf O Hf O Hf O O O O O O Hf Hf Hf O Hf O O O Hf Hf Hf O O O O Hf Hf O O Al Al O O Zr Zr O Al O O O O Al O O Al O O O Al", "tags": "111001101011111101001001001001000101011101111011100000110100111010100101112111121122211222112212121121212222222112221212121211122212112121121112111111111111111111111", "positions_angstrom": [[5.462, 3.607, 17.086], [3.635, 5.011, 13.237], [0.59, 3.929, 14.064], [1.158, 9.436, 7.462], [10.282, 9.322, 8.268], [0.516, 2.672, 15.043], [6.487, 9.229, 12.595], [3.871, 9.848, 6.776], [0.719, 0.535, 13.053], [7.702, 5.45, 6.727], [3.988, 0.162, 9.664], [1.926, 5.813, 15.743], [1.693, 5.573, 11.377], [3.03, 6.108, 12.19], [7.892, 10.344, 10.656], [1.746, 2.522, 16.041], [6.388, 6.367, 6.528], [1.805, 1.702, 12.794], [8.786, 3.986, 9.121], [4.925, 8.612, 6.606], [10.313, 4.439, 9.592], [4.45, 1.598, 9.097], [5.206, 7.167, 7.289], [10.056, 0.503, 11.944], [5.641, 7.363, 8.854], [8.546, 9.056, 5.688], [7.021, 9.201, 14.12], [4.771, 2.083, 7.584], [7.656, 3.997, 5.993], [1.35, 4.52, 10.134], [1.164, 9.407, 5.85], [3.706, 4.853, 8.184], [9.131, 0.048, 6.091], [4.839, 4.919, 9.353], [3.899, 6.18, 7.249], [8.015, 3.782, 10.513], [9.299, 10.493, 7.721], [7.47, 4.853, 11.628], [6.296, 1.315, 12.218], [4.732, 6.451, 15.697], [9.624, 7.906, 7.807], [9.373, 9.801, 11.087], [2.722, 4.086, 18.081], [5.542, 2.65, 12.749], [5.256, 10.029, 10.445], [0.422, 7.996, 5.442], [2.704, 7.189, 13.461], [4.082, 6.721, 11.101], [5.306, 6.311, 10.08], [3.931, 3.467, 7.352], [6.352, 2.299, 7.452], [4.395, 0.877, 6.541], [0.125, 0.099, 5.384], [2.744, 9.601, 5.591], [2.838, 8.721, 15.727], [2.701, 2.017, 11.496], [9.46, 7.758, 6.172], [9.249, 8.422, 11.855], [7.792, 2.586, 6.798], [8.871, 6.288, 5.952], [8.62, 5.577, 12.484], [1.89, 3.06, 10.57], [6.64, 6.067, 10.928], [8.246, 1.367, 5.809], [6.48, 10.386, 11.458], [8.867, 2.793, 8.01], [2.839, 0.574, 10.727], [2.251, 5.004, 8.883], [7.91, 5.144, 8.333], [6.256, 3.175, 15.681], [3.472, 9.816, 8.364], [10.378, 9.526, 9.838], [1.723, 2.203, 18.014], [5.549, 9.26, 19.809], [1.384, 9.379, 23.613], [8.273, 9.21, 19.799], [8.229, 0.746, 18.134], [0.326, 9.339, 19.332], [8.009, 7.844, 14.286], [6.626, 5.881, 23.616], [3.082, 9.368, 20.004], [8.283, 9.313, 16.708], [1.698, 7.629, 21.796], [9.441, 9.384, 23.563], [9.438, 5.888, 23.57], [0.061, 1.174, 14.45], [0.221, 0.629, 17.478], [5.478, 0.631, 23.184], [4.228, 4.138, 21.603], [8.07, 5.884, 22.094], [7.19, 1.951, 16.216], [4.193, 7.704, 19.448], [4.228, 0.631, 21.598], [6.954, 4.133, 21.8], [9.271, 7.674, 16.015], [6.953, 0.632, 21.799], [3.072, 5.883, 19.954], [4.184, 5.891, 23.561], [8.373, 5.933, 19.984], [7.977, 4.097, 18.025], [5.482, 4.133, 23.187], [4.238, 0.522, 19.493], [6.952, 7.633, 21.802], [4.189, 4.109, 19.476], [1.701, 0.631, 21.796], [9.48, 0.633, 21.61], [9.44, 2.382, 23.564], [6.627, 9.383, 23.616], [1.699, 4.135, 21.79], [2.816, 9.38, 22.08], [4.185, 9.384, 23.553], [9.756, 0.585, 19.442], [1.439, 9.3, 17.477], [0.236, 0.631, 23.191], [9.48, 4.135, 21.61], [5.478, 7.632, 23.188], [5.697, 0.562, 18.037], [0.236, 4.132, 23.191], [5.463, 2.524, 19.684], [0.234, 7.63, 23.194], [2.63, 7.647, 18.108], [1.382, 5.878, 23.614], [0.264, 2.365, 19.441], [1.383, 2.385, 23.607], [9.583, 2.777, 15.895], [0.007, 4.429, 17.716], [6.909, 2.321, 18.366], [2.819, 5.883, 22.082], [8.068, 9.383, 22.092], [4.186, 2.384, 23.552], [9.495, 4.211, 19.506], [6.627, 2.382, 23.611], [2.992, 2.273, 19.864], [2.773, 0.436, 17.964], [8.07, 2.382, 22.09], [9.613, 7.521, 19.521], [2.817, 2.384, 22.078], [7.812, 6.929, 17.369], [8.268, 2.446, 19.981], [9.481, 7.63, 21.61], [0.394, 5.896, 19.759], [6.208, 5.819, 17.083], [6.854, 9.427, 18.262], [4.228, 7.631, 21.6], [5.353, 5.721, 18.873], [0.503, 5.521, 14.711], [4.53, 8.272, 15.969], [0.12, 7.124, 13.996], [6.426, 3.964, 12.478], [1.604, 5.822, 18.128], [8.918, 0.677, 15.99], [5.407, 2.707, 14.397], [8.961, 4.3, 16.543], [0.071, 7.41, 17.66], [4.115, 2.611, 11.995], [7.197, 4.531, 15.605], [5.319, 8.088, 17.586], [1.574, 8.39, 14.394], [8.006, 10.469, 14.383], [5.767, 9.109, 15.109], [3.361, 5.926, 14.708], [1.398, 9.634, 13.242], [0.33, 9.044, 15.735], [9.536, 5.67, 15.654], [9.096, 7.168, 12.967]]}, "structure_after_r2SCAN": {"cell_angstrom": [10.5, 10.5, 29.0], "elements": "O O O O Si Si O Si Si Si Si O O Si O O O O Si O O O Si O O O Si Si O Si Si Si Si O O O O Si O O O Si O Si O O O O Si O O O O O O Si Si O Si O O O O O Si O O O O Si O O Hf O O O O O O O O O O O O O O Hf O Hf O Hf O O Hf O O O O O Hf Hf O Hf O O O O O Hf O Hf Hf Hf O Hf O Hf O Hf O O O O O O Hf Hf Hf O Hf O O O Hf Hf Hf O O O O Hf Hf O O Al Al O O Zr Zr O Al O O O O Al O O Al O O O Al", "tags": "111001101011111101001001001001000101011101111011100000110100111010100101112111121122211222112212121121212222222112221212121211122212112121121112111111111111111111111", "positions_angstrom": [[5.142, 3.255, 17.02], [3.481, 4.778, 13.097], [0.279, 3.548, 13.984], [1.158, 9.436, 7.462], [10.282, 9.322, 8.268], [0.204, 2.307, 14.981], [6.262, 8.986, 12.539], [3.871, 9.848, 6.776], [0.554, 0.231, 13.03], [7.702, 5.45, 6.727], [3.91, 0.179, 9.645], [1.658, 5.375, 15.63], [1.61, 5.586, 11.324], [2.967, 6.003, 12.149], [7.737, 10.075, 10.636], [1.402, 2.153, 16.015], [6.388, 6.367, 6.528], [1.602, 1.429, 12.736], [8.786, 3.986, 9.121], [4.925, 8.612, 6.606], [10.28, 4.466, 9.588], [4.45, 1.598, 9.097], [5.206, 7.167, 7.289], [9.844, 0.217, 11.984], [5.641, 7.363, 8.854], [8.546, 9.056, 5.688], [6.782, 8.834, 14.058], [4.771, 2.083, 7.584], [7.656, 3.997, 5.993], [1.314, 4.514, 10.109], [1.164, 9.407, 5.85], [3.706, 4.853, 8.184], [9.131, 0.048, 6.091], [4.838, 4.911, 9.347], [3.899, 6.18, 7.249], [7.95, 3.672, 10.452], [9.299, 10.493, 7.721], [7.345, 4.669, 11.589], [6.228, 1.13, 12.226], [4.473, 5.997, 15.657], [9.624, 7.906, 7.807], [9.227, 9.549, 11.049], [2.338, 3.622, 18.012], [5.389, 2.446, 12.668], [5.086, 9.967, 10.475], [0.422, 7.996, 5.442], [2.593, 6.949, 13.496], [4.06, 6.663, 11.125], [5.293, 6.298, 10.082], [3.931, 3.467, 7.352], [6.352, 2.299, 7.452], [4.395, 0.877, 6.541], [0.125, 0.099, 5.384], [2.744, 9.601, 5.591], [2.603, 8.356, 15.746], [2.495, 1.883, 11.471], [9.46, 7.758, 6.172], [9.126, 8.125, 11.744], [7.792, 2.586, 6.798], [8.871, 6.288, 5.952], [8.507, 5.281, 12.51], [1.765, 3.048, 10.628], [6.606, 5.978, 10.948], [8.246, 1.367, 5.809], [6.343, 10.199, 11.458], [8.867, 2.793, 8.01], [2.639, 0.536, 10.569], [2.251, 5.004, 8.883], [7.91, 5.144, 8.333], [5.971, 2.862, 15.628], [3.472, 9.816, 8.364], [10.31, 9.431, 9.848], [1.306, 1.762, 17.966], [5.129, 8.8, 19.685], [0.905, 8.87, 23.511], [7.842, 8.759, 19.717], [7.847, 0.31, 18.03], [-0.116, 8.853, 19.242], [7.817, 7.52, 14.18], [6.148, 5.372, 23.514], [2.644, 8.876, 19.877], [7.986, 8.882, 16.633], [1.22, 7.119, 21.694], [8.963, 8.875, 23.461], [8.959, 5.379, 23.468], [-0.156, 0.786, 14.43], [-0.146, 0.194, 17.43], [5.0, 0.122, 23.082], [3.75, 3.629, 21.501], [7.592, 5.375, 21.992], [6.848, 1.588, 16.137], [3.822, 7.213, 19.373], [3.75, 0.122, 21.496], [6.475, 3.624, 21.698], [9.03, 7.306, 15.952], [6.474, 0.123, 21.698], [2.624, 5.394, 19.859], [3.706, 5.382, 23.459], [7.906, 5.396, 19.916], [7.628, 3.652, 17.941], [5.004, 3.623, 23.086], [3.842, 0.05, 19.392], [6.474, 7.124, 21.7], [3.776, 3.638, 19.394], [1.223, 0.122, 21.694], [9.002, 0.123, 21.508], [8.962, 1.873, 23.463], [6.149, 8.874, 23.514], [1.22, 3.626, 21.688], [2.338, 8.871, 21.978], [3.707, 8.874, 23.451], [9.341, 0.085, 19.37], [1.141, 8.844, 17.489], [-0.243, 0.121, 23.089], [9.001, 3.626, 21.509], [4.999, 7.123, 23.086], [5.326, 0.101, 17.937], [-0.242, 3.622, 23.089], [5.018, 2.036, 19.56], [-0.245, 7.12, 23.092], [2.319, 7.144, 18.01], [0.904, 5.368, 23.512], [-0.17, 1.889, 19.4], [0.904, 1.875, 23.505], [9.238, 2.397, 15.777], [-0.347, 3.936, 17.648], [6.503, 1.875, 18.269], [2.34, 5.373, 21.98], [7.59, 8.874, 21.99], [3.707, 1.874, 23.45], [9.1, 3.702, 19.43], [6.148, 1.873, 23.51], [2.55, 1.798, 19.787], [2.403, 0.008, 17.884], [7.592, 1.873, 21.988], [9.092, 6.98, 19.354], [2.339, 1.875, 21.976], [7.614, 6.541, 17.507], [7.806, 1.965, 19.891], [9.002, 7.12, 21.508], [-0.068, 5.424, 19.667], [5.936, 5.447, 17.13], [6.504, 8.992, 18.15], [3.749, 7.122, 21.498], [4.966, 5.274, 18.859], [0.217, 5.144, 14.618], [4.272, 7.813, 15.884], [-0.067, 6.789, 13.95], [6.242, 3.772, 12.351], [1.218, 5.364, 18.076], [8.613, 0.315, 15.952], [5.166, 2.505, 14.297], [8.647, 3.916, 16.47], [-0.231, 6.955, 17.595], [3.958, 2.349, 11.951], [6.919, 4.214, 15.591], [5.065, 7.561, 17.502], [1.382, 8.069, 14.386], [7.739, 10.114, 14.356], [5.543, 8.64, 15.056], [3.115, 5.516, 14.641], [1.241, 9.335, 13.24], [0.092, 8.634, 15.71], [9.264, 5.295, 15.599], [8.951, 6.902, 12.886]]}, "run_times": ["melt and quench of 2 cells with the learned potential PET-MAD, 64 runs (165 atoms): 2,112 to 6,407 s each on 4 vCPUs (AMD EPYC, Intel Xeon).", "r²SCAN relaxation, 128 runs (165 atoms): 99 to 1,020 s each on 16 vCPUs (AMD EPYC, Intel Xeon).", "HSE06 single point, 3 runs (165 atoms): 383 to 416 s each on 16 vCPUs (AMD EPYC)."]}